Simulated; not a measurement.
{"title": "Selective deposition: InMe₃ [trimethylindium] on a layer of the inhibitor SiMe₃(NMe₂) [(dimethylamino)trimethylsilane] on amorphous SiO₂ with 4.1 OH per nm²", "layer": {"each_molecule_binds_by": "SiMe₃(NMe₂) + H* → SiC₃H₉* + C₂H₇N", "molecules_in_the_full_cell": 4, "molecules_per_nm2": 2.8, "note": "The layer is taken as given here, whether or not it would form and last at a process's temperature."}, "notation": "A star marks what is bound to the surface, and an inhibitor's group is written as its formula in square brackets.", "series": [{"series": "Selective deposition: InMe₃ [trimethylindium] on a layer of SiMe₃(NMe₂) [(dimethylamino)trimethylsilane] on each surface", "what_changes": "the surface"}, {"series": "Selective deposition: each precursor on a layer of SiMe₃(NMe₂) [(dimethylamino)trimethylsilane] on amorphous SiO₂ with 4.1 OH per nm²", "what_changes": "the precursor"}, {"series": "Selective deposition: InMe₃ [trimethylindium] on a layer of each inhibitor on amorphous SiO₂ with 4.1 OH per nm²", "what_changes": "the inhibitor"}], "method": {"slab": "The slab was cut from a glass that the learned potential PET-MAD-S 1.6 quenched from the melt, and that r²SCAN+rVV10 relaxed to zero stress. Its lower part is held, and the cut bonds there are capped with H or OH. That potential chose which silanols to condense, and annealed the top, and r²SCAN+rVV10 then chose among several forms. Learned potentials proposed the layer's packing. For this record DFT relaxed all but the 34 held atoms of the slab's 149 (Si₃₃C₁₂H₄₄O₆₀), in a periodic cell of 12.05 by 12.04 Å at 91° (1.45 nm²) that is 30 Å high. Those atoms and that height are the full layer's.", "dft": "Plane-wave PAW DFT, with a cutoff of 540 eV (around which the plane waves fade out), the Γ point alone, Gaussian smearing of 0.01 eV and a dipole correction. Each gas is one molecule in a box, at the same cutoff. Structures were converged on r²SCAN+rVV10's own forces, to 0.05 eV/Å, or at worst 0.1, unless a doubt says otherwise, by our optimiser, in which a learned potential only chooses the next point. Each energy is then a single point with a search for lower electronic states, magnetic ones included. The values in HSE06-D3(BJ), optB88-vdW, rev-vdW-DF2 and ωB97M-V are such single points on r²SCAN+rVV10's structures, and not those methods' own minima or saddles.", "search": "The structures were proposed by the potential PET-MAD (PET-MAD-S 1.6, learned from r²SCAN without spin), with D3(BJ) added. For binding, the whole precursor was dropped on the layer from up to 32 starts, and the lowest were briefly annealed with the layer. A reaction's own start counts as bound too, unless the potential's way in to it has a hump that would hinder it. A lower start behind such a hump is noted, or listed as a reaction if it binds by over 1.8 eV. Each search's energies count from the lowest, in DFT, of a few forms of the layer alone, among them any lower one that it had itself made. These reactions were searched, unless a note says otherwise: the sort that is fastest on the clean face and up to two others, at the roomiest places that the layer leaves, and the likeliest of a few sorts of attack on the inhibitor. For each, the precursor was lowered into the layer from up to 32 starts, held with its bonds half made, and annealed. The lowest structures were climbed to saddles, or scanned along those bonds. Where the top was low, the precursor was also drawn back out by stages, to look for a higher point on its way in. DFT then converged the best path's top and its products, but didn't follow the path between them. A saddle has a negative curvature in DFT along the reacting bonds, and may have soft unstable motions besides. Where none was reached, the top is a structure that springs held, without the springs' energy, which can lie above or below the true saddle. Where the way in has a top too, the values are for the one whose free energy at 500 K is estimated to be higher, and each rate takes whichever is higher by its own method and temperature. A second learned potential also annealed some of the best structures, and its structure is used where DFT found that clearly lower. A lower pose or path, or another reaction altogether, may exist.", "states": "All of these are r²SCAN+rVV10's, unless a key names another method. An atom's number is its place in the cell, and a bonded neighbour is any atom within about 1.3 times the sum of the covalent radii, which at a saddle can be a mere contact. Energies count from the surface before the step, with any arriving gas far away. A slab's gap and edges are those of the whole thin slab at its k-points, surface states and underside included, so they aren't the material's own. The dipole is the whole cell's, and is positive where its positive end is on top. The room above a site is the mean distance to the inhibitors' nearest heavy atom from points 1.5, 3 and 4.5 Å above it, each counted up to 6 Å. Positions are those of the precursor and the atoms that hold it, with the vacuum along +z.", "rates": "Rates are by transition-state theory, from each named method's energies on r²SCAN+rVV10's structures, with a value for each temperature. The spread is the range of the methods' logarithms. rev-vdW-DF2 and optB88-vdW are close kin, so their agreement shows little. Gases are ideal, with their translation, rigid rotation, symmetry number and spin. Calculated vibrations are r²SCAN+rVV10's harmonic ones, of the whole molecule and of the surface's light atoms that it engages. A small imaginary one counts as real, and any under 50 cm⁻¹ is raised to that. Estimated vibrations come from a rule of ours, which turns a gas's rigid motions into soft vibrations and is fitted to calculated ones, so their prefactors are only typical ones. On 919 calculated states, most of them outside that fit, it misses the free energy's thermal part by 12% on average (about 13-fold in a rate at 280 °C), and by far more with bulky ligands, so it's shifted to match a like calculated state where there is one. For a bulky precursor that is bonded or reacting on an insulator's layer, that shift instead comes from fits of ours to how tightly its structure is held, made on about 4,000 calculated states. With each face left out in turn, they miss those states' thermal part by 5% on average (about threefold in a rate at 250 °C). They're less sure in the most crowded states, and at a top that is no saddle. Every site is taken to cover 0.2 nm², to match the calculated one, to ignore its neighbours and to trap each molecule that strikes it while it's empty. Desorption follows from that by detailed balance. “At once” marks a constant over kT/h, about 10¹³ s⁻¹, where this theory fails and no spread is given. A reaction's rate is how fast an unreacted site is converted for good, if that were its only reaction. A product can fall back until its by-product leaves, or until a further step uses it up, which is assumed to take a second. Only the time that a site spends unreacted is counted, so a rate can exceed that step's. The rate includes the wait for a molecule, so it can't exceed the collisions, and methods that all reach that limit may still differ on the barrier. Tunnelling, other conformers and a weakly bound molecule's free gliding are left out, so the spread isn't the whole error. These are single steps on an ideal face, and not rates of growth."}, "known_errors": ["This method's transition states missed our check against measurements: r²SCAN+rVV10 put 18 of 19, mostly of small molecules on silicon and metals, lower against the gas than experiments do, and was off by 0.38 eV on average (76% of their mean size, or 3.7 decades in a rate at 250 °C), and rev-vdW-DF2 by 0.30 eV (59%). A second check judged r²SCAN+rVV10's mean errors by pass marks that we fixed beforehand. Its measurements are mostly of small molecules, and its desorptions mostly of weakly bound ones, near 200 K. The 55 free-energy barriers to desorption from metals were 22% off, mostly too high, which passes, but is no better than guessing one value for all (rev-vdW-DF2 was 30% off, mostly too low, and misses). Without Au and Ag r²SCAN+rVV10's error is 32%, which would miss. The 31 on bare oxides and graphite were 18% off, which passes (rev-vdW-DF2 was 29% off, and misses). The 20 prefactors of desorption were 1.5 decades off, mostly too high, which only just passes, but is no better than guessing one value for all. The 16 free-energy barriers to a first reaction on metals were 26% off, mostly too low, which misses (rev-vdW-DF2 was 26% off, mostly too low, and misses). The 14 free-energy barriers to a layer's decomposition on metals were 51% off, mostly too high, which misses, and is no better than guessing one value for all (rev-vdW-DF2 was 50% off, and misses). The worst was four times too high, in a perfect layer that left its fragments no free site, and 3 more layers gave no value. The 10 chances that a precursor reacts at a collision were 4.2 decades off, too high in 8, which misses, and is no better than guessing one value for all (rev-vdW-DF2 was 4.0 decades off, too high in 8, and misses). About half of those references are our estimates from the dose that saturates a face, whereas the calculation is for its best site. The 12 chances that H₂ or CH₄ reacts at a collision with a metal were 1.6 decades off, too high in 12, which passes (rev-vdW-DF2 was 1.0 decades off, too high in 10, and passes). The 43 full layers' densities were 27% off, which misses. On metals the outcome was right for 42 of 43 molecules that react on heating, and 18 of 27 that leave whole, which misses. Another 5 of its slowest cases hadn't ended. No rate was checked for a precursor of Mo, Ru or Hf, on a native oxide, or for any precursor on a layer.", "The layer is one packing in a small periodic cell, on an ideal slab, and a missing molecule repeats in every cell. A real layer has a range of gaps, and boundaries and dirt, and can spread aside to make room. A co-reactant can also change it, as by hydrolysing a silane's remaining ligands. So these numbers don't say whether a real film grows. No barrier in a layer has been checked against a measurement.", "Forty cases on layers were searched again, from another seed and with twice the effort. In r²SCAN+rVV10, 76 bound states moved by 0.06 eV on average (5% of the binding), and three were lower by 0.2 to 0.9 eV. 126 reactions' tops moved by 0.15 eV (13% of their mean distance from the gas's level): 12 were lower by 0.2 to 1.3 eV, and 14 higher by 0.2 to 1.0. So the fastest rate at 250 °C moved over a hundredfold on 17 of 75 faces. Both searches share their potentials and their rules for sites, and can miss the same path.", "Outside the rates, energies are electronic ones, extrapolated to no smearing, with no zero-point, thermal or entropy terms and no spin–orbit coupling. They hold for this slab and coverage, and the slab's size wasn't varied for this case.", "These are calculated steps on ideal slabs, and no forecast of whether or where a film grows, even where the methods agree. A rule that we built on such steps called 22 of 50 published cases of selective deposition rightly (44%), where always saying “no selectivity” gets 25.", "The SiO₂ slab isn't in its lowest form. The values here count from the slab as it was prepared, unless they say otherwise."], "doubts": ["This is one patch of 1.5 nm² of one glass, whose sites differ from each other and from other patches'. It has strained small rings, and hollows about 5 Å deep."], "on_the_full_layer": {"the_layer_alone": {"room_above_the_roomiest_site_Å": 3.2, "gap_eV": {"r²SCAN+rVV10": 5.7, "HSE06-D3(BJ)": 6.59}, "band_edges_from_the_vacuum_eV": {"r²SCAN+rVV10": {"highest_filled": -6.93, "lowest_empty": -1.22}, "HSE06-D3(BJ)": {"highest_filled": -7.57, "lowest_empty": -0.97}}, "dipole_e_Å": 0.06}, "binding": {"value": {"quantity": "adsorption energy of the whole precursor, which is negative where it binds", "eV": {"r²SCAN+rVV10": -0.61, "HSE06-D3(BJ)": -0.61, "optB88-vdW": -0.74, "rev-vdW-DF2": -0.43, "ωB97M-V": -0.71}, "agreement": "The slab's 5 methods with dispersion agree on the sign, and span 0.31 eV, or 51% of r²SCAN+rVV10's value."}, "held_by": "no bond or hydrogen bond, going by distances", "shortest_distances_Å": {"its In to the face's O": 3.18}, "height_of_its_In_above_the_undisturbed_layer's_highest_heavy_atom_Å": -0.5, "bader_charge_of_the_bound_molecule_e": 0.02}, "reactions": [{"sort": "exchange of its Me with the face's O–H", "equation": "O–H* + InMe₃ → O–InMe₂* + CH₄"}, {"sort": "an attack across the Si–O bond that anchors the inhibitor", "equation": "O–[C₃H₉Si]* + InMe₃ → O–InMe₂* + [C₃H₉Si]Me"}], "rates": {"celsius": [150, 250, 350], "gas_pressure_Pa": 10, "log10_collisions_with_a_site_per_second": [4.3, 4.3, 4.2], "the_whole_molecule": {"vibrations": "estimated", "entropy_of_adsorption_J_per_mol_K_at_250_C_and_1_bar": -159, "desorption": {"log10_prefactor_per_second_at_250_C": 16.3, "arrhenius_activation_energy_eV_at_250_C": {"r²SCAN+rVV10": 0.49, "optB88-vdW": 0.62, "HSE06-D3(BJ)": 0.5, "ωB97M-V": 0.59}, "log10_rate_constant_per_second": {"r²SCAN+rVV10": [10.4, 11.6, 12.3], "rev-vdW-DF2": [12.5, "at once", "at once"], "optB88-vdW": [8.9, 10.3, 11.3], "HSE06-D3(BJ)": [10.3, 11.5, 12.3], "ωB97M-V": [9.2, 10.6, 11.5], "spread": [3.6, null, null]}}, "log10_share_of_sites_taken_if_it_did_not_react": {"r²SCAN+rVV10": [-6.1, -7.3, -8.1], "rev-vdW-DF2": [-8.2, -9.0, -9.5], "optB88-vdW": [-4.6, -6.1, -7.1], "HSE06-D3(BJ)": [-6.0, -7.3, -8.0], "ωB97M-V": [-4.9, -6.4, -7.3], "spread": [3.6, 2.9, 2.4]}}, "reactions": [{"equation": "O–H* + InMe₃ → O–InMe₂* + CH₄"}, {"equation": "O–[C₃H₉Si]* + InMe₃ → O–InMe₂* + [C₃H₉Si]Me, where the inhibitor's group is in square brackets", "vibrations": "estimated", "over_its_transition_state_from_the_bound_molecule": {"log10_prefactor_per_second_at_250_C": 9.6, "log10_rate_constant_per_second": {"r²SCAN+rVV10": [-16.1, -11.2, -7.8], "rev-vdW-DF2": [-15.7, -10.8, -7.6], "optB88-vdW": [-16.6, -11.6, -8.2], "HSE06-D3(BJ)": [-17.5, -12.3, -8.8], "ωB97M-V": [-16.9, -11.8, -8.4], "spread": [1.8, 1.5, 1.2]}}, "log10_rate_per_site_per_second_if_it_were_the_only_reaction": {"r²SCAN+rVV10": [-22.2, -18.5, -15.9], "rev-vdW-DF2": [-23.9, -19.8, -17.1], "optB88-vdW": [-21.2, -17.7, -15.3], "HSE06-D3(BJ)": [-23.5, -19.6, -16.8], "ωB97M-V": [-21.8, -18.2, -15.7], "spread": [2.7, 2.1, 1.8]}}]}}, "on_the_layer_with_one_molecule_missing": {"the_layer_alone": {"room_above_the_roomiest_site_Å": 4.3, "gap_eV": {"r²SCAN+rVV10": 5.64, "HSE06-D3(BJ)": 6.53}, "band_edges_from_the_vacuum_eV": {"r²SCAN+rVV10": {"highest_filled": -7.07, "lowest_empty": -1.43}, "HSE06-D3(BJ)": {"highest_filled": -7.71, "lowest_empty": -1.18}}, "dipole_e_Å": -0.1}, "binding": {"value": {"quantity": "adsorption energy of the whole precursor, which is negative where it binds", "eV": {"r²SCAN+rVV10": -0.72, "HSE06-D3(BJ)": -0.71, "optB88-vdW": -0.76, "rev-vdW-DF2": -0.54, "ωB97M-V": -0.74}, "agreement": "The slab's 5 methods with dispersion agree on the sign, and span 0.22 eV, or 31% of r²SCAN+rVV10's value."}, "held_by": "bonding of its In to the face's O", "shortest_distances_Å": {"its In to the face's O": 2.49}, "height_of_its_In_above_the_undisturbed_layer's_highest_heavy_atom_Å": 0.2, "bader_charge_of_the_bound_molecule_e": -0.01}, "reactions": [{"sort": "exchange of its Me with the face's O–H", "equation": "O–H* + InMe₃ → O–InMe₂* + CH₄", "outcome": "DFT converged a saddle, which in the learned potential leads from the whole precursor to the products. On the way in between the inhibitors, the potential found no hump that lay above both its own top of the reaction and a level 1.1 eV under the gas.", "values": [{"quantity": "energy of the saddle, from the layer and the gas apart", "eV": {"r²SCAN+rVV10": -0.06, "HSE06-D3(BJ)": 0.09, "optB88-vdW": -0.04, "rev-vdW-DF2": 0.19, "ωB97M-V": 0.07}, "agreement": "The slab's 5 methods with dispersion disagree on the sign, and span 0.25 eV, about a value near zero."}, {"quantity": "barrier, from the bound precursor to the saddle", "eV": {"r²SCAN+rVV10": 0.66, "HSE06-D3(BJ)": 0.81, "optB88-vdW": 0.72, "rev-vdW-DF2": 0.73, "ωB97M-V": 0.81}, "agreement": "The slab's 5 methods with dispersion span 0.15 eV, or 23% of r²SCAN+rVV10's value."}, {"quantity": "that top less the same reaction's on the clean face, each from its own reactants apart, in its own cell and at its own best site, which needn't be the same one", "eV": {"r²SCAN+rVV10": 0.56, "HSE06-D3(BJ)": 0.66, "optB88-vdW": 0.63, "rev-vdW-DF2": 0.69, "ωB97M-V": 0.48}, "agreement": "The slab's 5 methods with dispersion agree on the sign, and span 0.21 eV, or 37% of r²SCAN+rVV10's value."}, {"quantity": "reaction energy with all the products on the surface, from the layer and the gas apart", "eV": {"r²SCAN+rVV10": -1.77, "HSE06-D3(BJ)": -1.65, "optB88-vdW": -1.83, "rev-vdW-DF2": -1.51, "ωB97M-V": -1.76}, "agreement": "The slab's 5 methods with dispersion agree on the sign, and span 0.32 eV, or 18% of r²SCAN+rVV10's value."}, {"quantity": "reaction energy with its last product in the gas, from the layer and the gas apart", "eV": {"r²SCAN+rVV10": -1.57, "HSE06-D3(BJ)": -1.43, "optB88-vdW": -1.54, "rev-vdW-DF2": -1.32, "ωB97M-V": -1.55}, "agreement": "The slab's 5 methods with dispersion agree on the sign, and span 0.25 eV, or 16% of r²SCAN+rVV10's value."}], "states": [{"state": "the reaction's top", "energy_eV": -0.06, "lengths_Å": {"H98–C139": 1.52, "In138–O97": 2.41, "O97–H98": 1.13, "In138–C139": 2.42, "In138–O94": 2.69}, "height_of_its_In_above_the_undisturbed_layer's_highest_heavy_atom_Å": -0.4, "bonded_neighbours_Å": {"O94": "H95 0.98, Si72 1.61", "O97": "H98 1.13, Si79 1.61, In138 2.41", "H98": "O97 1.13, In138 2.13", "In138": "H98 2.13, C143 2.14, C147 2.14, C139 2.42, O97 2.41", "C139": "H142 1.09, H140 1.10, H141 1.10, In138 2.42"}, "bader_charges_e": {"O94": -1.5, "O97": -1.5, "H98": 0.53, "In138": 1.39, "C139": -0.46}, "gap_eV": {"r²SCAN+rVV10": 4.44, "HSE06-D3(BJ)": 5.24}, "dipole_e_Å": -0.09}, {"state": "the products on the surface", "energy_eV": -1.77, "lengths_Å": {"H98–C139": 1.09, "In138–O97": 2.09, "O97–H98": 5.08, "In138–C139": 5.44, "In138–O94": 2.34}, "height_of_its_In_above_the_undisturbed_layer's_highest_heavy_atom_Å": -0.7, "bonded_neighbours_Å": {"O94": "H95 0.99, Si72 1.63, In138 2.34", "O97": "Si79 1.58, In138 2.09", "H98": "C139 1.09", "In138": "O97 2.09, O94 2.34, C143 2.14, C147 2.15", "C139": "H141 1.09, H98 1.09, H142 1.09, H140 1.09"}, "bader_charges_e": {"O94": -1.5, "O97": -1.55, "H98": -0.01, "In138": 1.46, "C139": 0.0}, "gap_eV": {"r²SCAN+rVV10": 4.66, "HSE06-D3(BJ)": 5.46}, "dipole_e_Å": -0.02}, {"state": "the surface without what leaves", "energy_eV": -1.57, "lengths_Å": {"In138–O97": 2.09, "In138–O94": 2.34}, "height_of_its_In_above_the_undisturbed_layer's_highest_heavy_atom_Å": -0.8, "bonded_neighbours_Å": {"O94": "H95 0.99, Si72 1.63, In138 2.34", "O97": "Si79 1.58, In138 2.09", "In138": "O97 2.09, O94 2.34, C143 2.14, C147 2.15"}, "bader_charges_e": {"O94": -1.5, "O97": -1.55, "In138": 1.47}, "gap_eV": {"r²SCAN+rVV10": 4.64, "HSE06-D3(BJ)": 5.43}, "dipole_e_Å": -0.04}], "positions_Å": {"the reaction's top": "Si72 8.33 6.28 14.67; Si79 11.27 6.51 14.87; O94 8.55 4.97 15.58; H95 7.86 4.29 15.75; O97 11.41 5.23 15.84; H98 11.94 5.26 16.84; In138 10.06 4.99 17.81; C139 12.41 5.28 18.29; H140 13.32 4.76 17.96; H141 12.22 4.88 19.29; H142 12.65 6.34 18.41; C143 9.37 3.00 18.21; H144 9.72 2.31 17.44; H145 8.29 2.99 18.25; H146 9.77 2.68 19.18; C147 9.34 6.93 18.39; H148 8.49 7.25 17.78; H149 9.02 6.89 19.43; H150 10.15 7.65 18.29"}}, {"sort": "an attack across the Si–O bond that anchors the inhibitor", "equation": "O–[C₃H₉Si]* + InMe₃ → O–InMe₂* + [C₃H₉Si]Me", "outcome": "DFT converged a saddle, which in the learned potential leads from the whole precursor to the products. On the way in between the inhibitors, the potential found no hump that lay above both its own top of the reaction and a level 1.1 eV under the gas.", "values": [{"quantity": "energy of the saddle, from the layer and the gas apart", "eV": {"r²SCAN+rVV10": 1.41, "HSE06-D3(BJ)": 1.6, "optB88-vdW": 1.45, "rev-vdW-DF2": 1.68, "ωB97M-V": 1.41}, "agreement": "The slab's 5 methods with dispersion agree on the sign, and span 0.27 eV, or 19% of r²SCAN+rVV10's value."}, {"quantity": "barrier, from the bound precursor to the saddle", "eV": {"r²SCAN+rVV10": 2.13, "HSE06-D3(BJ)": 2.31, "optB88-vdW": 2.21, "rev-vdW-DF2": 2.22, "ωB97M-V": 2.15}, "agreement": "The slab's 5 methods with dispersion span 0.18 eV, or 8% of r²SCAN+rVV10's value."}, {"quantity": "reaction energy with all the products on the surface, from the layer and the gas apart", "eV": {"r²SCAN+rVV10": -0.48, "HSE06-D3(BJ)": -0.41, "optB88-vdW": -0.52, "rev-vdW-DF2": -0.27, "ωB97M-V": -0.46}, "agreement": "The slab's 5 methods with dispersion agree on the sign, and span 0.25 eV, or 52% of r²SCAN+rVV10's value."}, {"quantity": "reaction energy with its last product in the gas, from the layer and the gas apart", "eV": {"r²SCAN+rVV10": 0.06, "HSE06-D3(BJ)": 0.24, "optB88-vdW": 0.25, "rev-vdW-DF2": 0.22, "ωB97M-V": 0.15}, "agreement": "The slab's 5 methods with dispersion agree on the sign, and span 0.19 eV, about a value near zero."}], "states": [{"state": "the reaction's top", "energy_eV": 1.41, "lengths_Å": {"Si112–C139": 2.03, "In138–O96": 2.19, "Si112–O96": 2.0, "In138–C139": 2.56}, "height_of_its_In_above_the_undisturbed_layer's_highest_heavy_atom_Å": -0.4, "bonded_neighbours_Å": {"O96": "Si74 1.62, Si112 2.00, In138 2.19", "Si112": "C113 1.89, C117 1.92, C121 1.96, C139 2.03, O96 2.00", "In138": "C143 2.14, C147 2.15, C139 2.56, O96 2.19", "C139": "H141 1.09, H142 1.09, H140 1.11, Si112 2.03, In138 2.56"}, "bader_charges_e": {"O96": -1.6, "Si112": 2.94, "In138": 1.41, "C139": -0.65}, "gap_eV": {"r²SCAN+rVV10": 3.82, "HSE06-D3(BJ)": 4.61}, "dipole_e_Å": -0.17}, {"state": "the products on the surface", "energy_eV": -0.48, "lengths_Å": {"Si112–C139": 1.88, "In138–O96": 2.12, "Si112–O96": 4.52, "In138–C139": 4.41}, "height_of_its_In_above_the_undisturbed_layer's_highest_heavy_atom_Å": -0.6, "bonded_neighbours_Å": {"O96": "Si74 1.59, In138 2.12", "Si112": "C121 1.87, C113 1.87, C117 1.87, C139 1.88", "In138": "O96 2.12, C147 2.13, C143 2.13", "C139": "H140 1.09, H142 1.09, H141 1.09, Si112 1.88"}, "bader_charges_e": {"O96": -1.54, "Si112": 2.94, "In138": 1.41, "C139": -0.72}, "gap_eV": {"r²SCAN+rVV10": 5.24, "HSE06-D3(BJ)": 6.06}, "dipole_e_Å": -0.05}, {"state": "the surface without what leaves", "energy_eV": 0.06, "lengths_Å": {"In138–O96": 2.11}, "height_of_its_In_above_the_undisturbed_layer's_highest_heavy_atom_Å": -0.6, "bonded_neighbours_Å": {"O96": "Si74 1.59, In138 2.11", "In138": "O96 2.11, C147 2.13, C143 2.13"}, "bader_charges_e": {"O96": -1.54, "In138": 1.41}, "gap_eV": {"r²SCAN+rVV10": 5.28, "HSE06-D3(BJ)": 6.08}, "dipole_e_Å": 0.04}]}], "rates": {"celsius": [150, 250, 350], "gas_pressure_Pa": 10, "log10_collisions_with_a_site_per_second": [4.3, 4.3, 4.2], "the_whole_molecule": {"vibrations": "estimated", "entropy_of_adsorption_J_per_mol_K_at_250_C_and_1_bar": -188, "desorption": {"log10_prefactor_per_second_at_250_C": 17.9, "arrhenius_activation_energy_eV_at_250_C": {"r²SCAN+rVV10": 0.6, "optB88-vdW": 0.64, "HSE06-D3(BJ)": 0.59, "ωB97M-V": 0.62}, "log10_rate_constant_per_second": {"r²SCAN+rVV10": [10.7, 12.1, 13.0], "rev-vdW-DF2": [12.9, "at once", "at once"], "optB88-vdW": [10.2, 11.7, 12.7], "HSE06-D3(BJ)": [10.8, 12.2, 13.1], "ωB97M-V": [10.4, 11.9, 12.8], "spread": [2.7, null, null]}}, "log10_share_of_sites_taken_if_it_did_not_react": {"r²SCAN+rVV10": [-6.4, -7.8, -8.8], "rev-vdW-DF2": [-8.6, -9.6, -10.3], "optB88-vdW": [-5.9, -7.5, -8.5], "HSE06-D3(BJ)": [-6.5, -7.9, -8.8], "ωB97M-V": [-6.1, -7.6, -8.6], "spread": [2.7, 2.1, 1.8]}}, "reactions": [{"equation": "O–H* + InMe₃ → O–InMe₂* + CH₄", "vibrations": "calculated and estimated", "over_its_transition_state_from_the_bound_molecule": {"log10_prefactor_per_second_at_250_C": 11.9, "arrhenius_activation_energy_eV_at_250_C": {"r²SCAN+rVV10": 0.56, "rev-vdW-DF2": 0.62, "optB88-vdW": 0.61, "HSE06-D3(BJ)": 0.7, "ωB97M-V": 0.71}, "log10_rate_constant_per_second": {"r²SCAN+rVV10": [5.2, 6.5, 7.4], "rev-vdW-DF2": [4.5, 5.9, 6.8], "optB88-vdW": [4.6, 6.0, 6.9], "HSE06-D3(BJ)": [3.5, 5.1, 6.2], "ωB97M-V": [3.4, 5.1, 6.1], "spread": [1.8, 1.4, 1.3]}}, "log10_reverse_rate_constant_per_second": {"r²SCAN+rVV10": [-6.1, -2.5, 0.0], "rev-vdW-DF2": [-6.0, -2.4, 0.0], "optB88-vdW": [-7.0, -3.2, -0.7], "HSE06-D3(BJ)": [-6.5, -2.8, -0.3], "ωB97M-V": [-7.6, -3.7, -1.0], "spread": [1.6, 1.3, 1.0]}, "desorption_of_its_by_product": {"log10_rate_constant_per_second": {"r²SCAN+rVV10": ["at once", "at once", "at once"], "rev-vdW-DF2": ["at once", "at once", "at once"], "optB88-vdW": [12.7, "at once", "at once"], "HSE06-D3(BJ)": ["at once", "at once", "at once"], "ωB97M-V": ["at once", "at once", "at once"]}}, "log10_chance_that_a_colliding_molecule_reacts_before_it_leaves": {"r²SCAN+rVV10": [-5.5, -5.6, -5.6], "rev-vdW-DF2": [-8.4, -8.0, -7.7], "optB88-vdW": [-5.6, -5.7, -5.8], "HSE06-D3(BJ)": [-7.3, -7.0, -6.9], "ωB97M-V": [-7.0, -6.8, -6.7], "spread": [2.9, 2.4, 2.1]}, "log10_rate_per_site_per_second_if_it_were_the_only_reaction": {"r²SCAN+rVV10": [-1.2, -1.3, -1.4], "rev-vdW-DF2": [-4.1, -3.7, -3.4], "optB88-vdW": [-1.3, -1.5, -1.5], "HSE06-D3(BJ)": [-3.0, -2.8, -2.6], "ωB97M-V": [-2.7, -2.6, -2.5], "spread": [2.9, 2.4, 2.0]}}, {"equation": "O–[C₃H₉Si]* + InMe₃ → O–InMe₂* + [C₃H₉Si]Me, where the inhibitor's group is in square brackets", "vibrations": "estimated", "over_its_transition_state_from_the_bound_molecule": {"log10_prefactor_per_second_at_250_C": 11.1, "log10_rate_constant_per_second": {"r²SCAN+rVV10": [-14.2, -9.4, -6.1], "rev-vdW-DF2": [-15.3, -10.2, -6.8], "optB88-vdW": [-15.2, -10.1, -6.7], "HSE06-D3(BJ)": [-16.4, -11.1, -7.6], "ωB97M-V": [-14.4, -9.6, -6.2], "spread": [2.2, 1.7, 1.5]}}, "log10_rate_per_site_per_second_if_it_were_the_only_reaction": {"r²SCAN+rVV10": [-20.6, -17.2, -14.9], "rev-vdW-DF2": [-23.9, -19.8, -17.1], "optB88-vdW": [-21.1, -17.6, -15.2], "HSE06-D3(BJ)": [-22.9, -19.0, -16.4], "ωB97M-V": [-20.6, -17.2, -14.8], "spread": [3.3, 2.6, 2.3]}}]}}, "run_times": ["annealing of the layer with the learned potential PET-MAD and D3(BJ), 2 runs (137 to 149 atoms): 374 to 556 s each on 16 vCPUs (AMD EPYC).", "search for the precursor's poses on the layer with the learned potential PET-MAD and D3(BJ), 2 runs (150 to 162 atoms): 723 to 1,225 s each on 16 vCPUs (AMD EPYC, Intel Xeon).", "search for the precursor's reaction in the layer with the learned potential PET-MAD and D3(BJ), 4 runs (150 to 162 atoms): 2,744 to 3,978 s each on 16 vCPUs (AMD EPYC, Intel Xeon).", "r²SCAN+rVV10 relaxation of a molecule in the DFT code, with the learned potential PET-MAD choosing the steps, 4 runs (5 to 17 atoms): 23 to 99 s each on 8 vCPUs (AMD EPYC, Intel Xeon).", "r²SCAN+rVV10 single point of a molecule in the DFT code, with a search for lower electronic states, 4 runs (5 to 17 atoms): 23 to 121 s each on 8 vCPUs (AMD EPYC, Intel Xeon).", "r²SCAN+rVV10 relaxation, with the learned potential PET-MAD choosing the steps, 22 runs (133 to 162 atoms): 31 to 251 s each on 16 vCPUs (AMD EPYC, Intel Xeon).", "anneals by molecular dynamics, and relaxations with a learned potential, and not DFT, 6 runs (150 to 162 atoms): 102 to 170 s each on one shared H100.", "r²SCAN+rVV10 single point, with a search for lower electronic states, 16 runs (133 to 162 atoms): 47 to 227 s each on 16 vCPUs (AMD EPYC, Intel Xeon).", "r²SCAN+rVV10 search for a saddle in the DFT code, with the learned potential PET-MAD choosing the steps, 5 runs (150 to 162 atoms): 68 to 136 s each on 16 vCPUs (AMD EPYC, Intel Xeon).", "rev-vdW-DF2 single point, with a search for lower electronic states, 2 runs (137 to 149 atoms): 59 to 65 s each on 16 vCPUs (AMD EPYC).", "optB88-vdW single point, with a search for lower electronic states, 2 runs (137 to 149 atoms): 66 to 127 s each on 16 vCPUs (Intel Xeon).", "HSE06-D3(BJ) single point, with a search for lower electronic states, 2 runs (137 to 149 atoms): 14 to 16 s each on one H200.", "ωB97M-V single point, with a search for lower electronic states, 2 runs (137 to 149 atoms): 24 to 26 s each on one H200.", "rev-vdW-DF2 single point of a molecule in the DFT code, with a search for lower electronic states, 4 runs (5 to 17 atoms): 16 to 78 s each on 8 vCPUs (AMD EPYC, Intel Xeon).", "optB88-vdW single point of a molecule in the DFT code, with a search for lower electronic states, 4 runs (5 to 17 atoms): 17 to 77 s each on 8 vCPUs (AMD EPYC, Intel Xeon).", "HSE06-D3(BJ) single point of a molecule in the DFT code, with a search for lower electronic states, 4 runs (5 to 17 atoms): 14 to 109 s each on 8 vCPUs (AMD EPYC, Intel Xeon).", "ωB97M-V single point of a molecule in the DFT code, with a search for lower electronic states, 4 runs (5 to 17 atoms): 60 to 268 s each on 8 vCPUs (AMD EPYC, Intel Xeon).", "rev-vdW-DF2 single points on 7 structures in the DFT code, with a search for lower electronic states, 2 runs (150 to 162 atoms): 317 to 484 s each on 16 vCPUs (AMD EPYC).", "optB88-vdW single points on 7 structures in the DFT code, with a search for lower electronic states, 2 runs (150 to 162 atoms): 327 to 750 s each on 16 vCPUs (AMD EPYC, Intel Xeon).", "HSE06-D3(BJ) single points on 7 structures in the DFT code, with a search for lower electronic states, 2 runs (150 to 162 atoms): 1,201 to 2,165 s each on 16 vCPUs (AMD EPYC, Intel Xeon).", "ωB97M-V single points on 7 structures in the DFT code, with a search for lower electronic states, 2 runs (150 to 162 atoms): 8,026 to 12,234 s each on 16 vCPUs (Intel Xeon).", "r²SCAN+rVV10 force constants by finite differences in the DFT code, 6 runs (137 to 162 atoms): 168 to 724 s each on 16 vCPUs (AMD EPYC, Intel Xeon).", "r²SCAN+rVV10 force constants by finite differences in the DFT code (13 atoms): 1,206 s on 8 vCPUs (Intel Xeon)."]}